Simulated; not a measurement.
{"formula": "HoPtAs", "space_group": "P6_3/mmc", "property": "orbital make-up of the electronic states", "method": {"name": "r²SCAN, with Löwdin's projections of the states", "program": "our DFT code", "known_error": "In our tests on 61 crystals, our DFT code and VASP agreed within 0.05 eV on a centre and 1 point on a share nine times in ten, but another choice of orbitals often changes a share by 10 to 60% of itself, and typically moves a centre by 0.1 eV, or by 0.3 for an early metal's d and 0.7 for a metal's p."}, "notes": ["Our DFT code projects the states on free atoms' orbitals, made orthogonal by Löwdin's method, and our own script averages over energy, so counts and shares are approximate.", "A shell's centre is the mean energy of the middle 80% of its filled states, over all its element's atoms, and its marks are the means around their 10% and 90% points. Its count includes its share of the bonds, so a formally empty shell has one too.", "Energies are from the Fermi level, and states are counted down to −12 eV, or −17 for Ho 5d, As 4s and As 4p. A shell may have gaps between its marks, so its centre is a mean and needn't be a level. Weight in a distant band can pull a mark far out, and the centre too.", "Densities of states are of both spins, and are converged to about 5%, except beside narrow peaks and in dips. Those at the Fermi level are averaged over about 0.1 eV, so beside a steep edge they take in its tail.", "The rest of the states lies in shells that aren't named, such as most elements' outer s, or in no orbital, as between the atoms. Most metals' empty p shells aren't projected on, so their neighbours' counts and shares take in part of that weight.", "The d shell of Ho is wide enough to take in part of the neighbours' states, so its weight in the filled states and at the Fermi level can be too high.", "These states are calculated without spin–orbit coupling, which would split Pt 5d.", "The remaining notes are on the crystal's structure and ground state.", "Ho is calculated as trivalent, with its 4f electrons held in the core, so their moment and levels are left out. Its PAW file is pslibrary's, regenerated with an added f projector that was set by agreement with VASP.", "The ground state's values with spin–orbit coupling are our DFT code's without it, plus the changes that VASP finds in r²SCAN, since our DFT code can't add it with our PAW files that hold 4f electrons in the core."], "caution": "The crystal's structure or ground state is in some doubt; see the notes after the results.", "structure": {"cell": {"a": 4.257, "c": 15.139}, "sites": [["Ho", "2a", 0, 0, 0], ["Ho", "2b", 0, 0, 0.25], ["Pt", "4f", "1/3", "2/3", 0.1362], ["As", "4f", "1/3", "2/3", 0.6159]], "relaxed_in": "r²SCAN", "starting_structure": "a calculated one from the Materials Project"}, "values": {"filled_shells": {"Ho 5d": {"electrons_per_atom": 2.1, "centre_eV": -3.31, "lower_mark_eV": null, "upper_mark_eV": -0.7}, "Pt 5d": {"electrons_per_atom": 8.9, "centre_eV": -3.78, "lower_mark_eV": -5.6, "upper_mark_eV": -1.8}, "As 4s": {"electrons_per_atom": 1.5, "centre_eV": -12.05, "lower_mark_eV": -12.7, "upper_mark_eV": -6.9}, "As 4p": {"electrons_per_atom": 3.8, "centre_eV": -4.01, "lower_mark_eV": -6.5, "upper_mark_eV": -1.0}}, "states_at_the_fermi_level_per_eV_per_atom": 0.21, "mean_states_per_eV_per_atom_in_ranges_from_the_fermi_level": {"−1.5 to 0 eV": 0.51, "−0.3 to 0 eV": 0.19, "0 to 0.3 eV": 0.23, "0 to 1.5 eV": 0.32}, "shares_at_the_fermi_level_percent": {"Ho 5d": 51, "As 4p": 15, "Pt 5d": 13, "As 4s": 2, "the rest": 20}, "states_at_the_fermi_level_per_eV_per_atom_of_its_element": {"Ho 5d": 0.32, "Pt 5d": 0.083, "As 4s": 0.01, "As 4p": 0.094}}, "ground_state": {"method": "r²SCAN", "program": "our DFT code", "energy_above_hull_meV_per_atom": 0, "magnetic_order_without_4f_moments": "none"}, "notes_on_the_results": {"notes": ["Part of Ho 5d lies far down, among the s bands, which pull its lower mark down to −8.9 eV, so that isn't given as a value.", "Within 1.5 eV of the Fermi level the density of states, per eV and atom and averaged over about 0.1 eV, is highest (0.89) at −1.20 eV. Within 1.5 eV of the Fermi level it is lowest (0.18) at −0.25 eV.", "The remaining notes are on the crystal's structure and ground state.", "Learned potentials relaxed some other structures of this formula and put them higher, and DFT didn't calculate them, so one may still be lower."]}, "run_times": {"this_property": ["Our DFT code, r²SCAN single point with density of states (12 atoms, 300 k-points, 1,620-point k-mesh for the density of states): 22 s on 16 vCPUs (AMD EPYC)."]}}